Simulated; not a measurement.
{"formula": "Sr2Ga3Al4Ge", "space_group": "P-4m2", "property": "Bader charges", "method": {"name": "r²SCAN, with Bader's analysis of the density", "program": "our DFT code", "known_error": "In our tests on over 100 crystals, our DFT code's and VASP's mean charges of an element differed by 0.01 e in the median, and by about 0.3 e at most, in perchlorates, where our DFT code's match a calculation with all the electrons."}, "notes": ["Sites are numbered by element in the order of the structure's list, and are given only where an element's atoms differ by 0.05 e or more.", "A Bader charge is not an oxidation state: in a salt it's usually smaller, and in an alloy it also counts how the atoms share the space.", "Our own script averages the atoms' charges, and gives any maximum of the density on a bond between two like atoms of a non-metal or metalloid to those atoms.", "Electrons between the atoms, as in an electride, count as an atom's unless the density has a maximum there."], "structure": {"cell": {"a": 4.48, "c": 10.654}, "sites": [["Sr", "2g", 0, 0.5, 0.2463], ["Ga", "1a", 0, 0, 0], ["Ga", "2g", 0, 0.5, 0.6338], ["Al", "1c", 0.5, 0.5, 0.5], ["Al", "1d", 0, 0, 0.5], ["Al", "2g", 0, 0.5, 0.8727], ["Ge", "1b", 0.5, 0.5, 0]], "relaxed_in": "r²SCAN", "starting_structure": "a calculated one from the Alexandria database"}, "values": {"mean_charges_e": {"Sr": 1.36, "Ga": -1.74, "Al": 1.02, "Ge": -1.59}, "charges_of_unlike_sites_e": {"Ga1": -1.25, "Ga2": -1.98, "Al1": 0.87, "Al2": 0.86, "Al3": 1.17}, "mean_basin_volumes_Å3": {"Sr": 19.4, "Ga": 30.0, "Al": 14.0, "Ge": 29.2}}, "ground_state": {"method": "r²SCAN", "program": "our DFT code", "energy_above_hull_meV_per_atom": 62, "magnetic_order": "none"}, "run_times": {"this_property": ["Our DFT code, r²SCAN single point with Bader charges (10 atoms, 384 k-points): 33 s on 4 vCPUs (AMD EPYC)."]}}